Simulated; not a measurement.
{"formula": "Ca2MgAs2", "space_group": "Cmc2_1", "property": "point defect", "of": {"defect": "Mg vacancy"}, "method": {"name": "r²SCAN+rVV10 supercell at one k-point, searched from several starting structures in PBEsol, corrected for its size, and set against HSE06's band edges", "program": "VASP 6.6.1, with our DFT code for the band edges and the permittivity, and pydefect 0.10.1 for the correction", "known_error": "This sort of defect wasn't checked systematically, but donors' levels deeper than 0.1 eV were 0.4 eV from measured ones on average, and anion vacancies' 0.6 eV, and localised holes were up to 0.8 eV too deep; formation energies were 0.5 eV off for Schottky and Frenkel pairs, nearly all in halides, and a like calculation of neutral oxygen vacancies was 0.8 eV off."}, "notes": ["Charges from +4 to −2 were calculated, in a supercell of 50 atoms whose images lie 11.0 Å apart. There, at one mean-value k-point, away from Γ, VASP relaxed 29 defect structures with PBEsol, and then, with r²SCAN+rVV10, the best at each charge that the defect held. A relaxation stops, often at its first step in the second functional, once it is predicted to gain under 4 meV more in the first or 8 meV in the second, and that gain is counted. One that runs out of steps may have up to 50 meV left. The size correction (after Kumagai and Oba) uses a static permittivity of 14.3 to 15.1 by axis.", "At a charge of 0 or above, the vacancy's holes can bond the anions around it in many ways. So further starting structures brought those anions together, or moved one towards the empty site. The most promising new structures, if any, were also relaxed in r²SCAN+rVV10, and count where it finds them clearly lower. A still lower one isn't ruled out.", "Only the nearest neighbours are listed, so longer bonds may be left out.", "The remaining notes are on the crystal's structure and ground state.", "The gap in r²SCAN+rVV10 is typically 20 to 30% too narrow, by our tests."], "caution": "Some of these results are doubtful; see the notes after them.", "values": {"host_band_gap_eV": 1.9, "stable_charges": [0, -1, -2], "further_charges_may_be_stable": true, "transition_levels": [{"charges": "0/-1", "above_valence_band_eV": null, "below_conduction_band_eV": null}, {"charges": "-1/-2", "above_valence_band_eV": 0.55, "below_conduction_band_eV": 1.35}], "formation_energy_with_fermi_level_at_valence_band_top_eV": {"+2": 2.57, "0": null, "-1": 2.56, "-2": 3.1}, "formation_energy_with_fermi_level_in_mid_gap_eV": 1.21, "growth_for_these_energies": {"favours_the_defect": "most", "chemical_potentials_from_elements_at_0_K_eV": {"Mg": -0.99}, "in_equilibrium_with": ["solid CaMg₂As₂ from the Materials Project", "solid Ca₄As₃ from the Materials Project"]}, "opposite_growth": {"chemical_potentials_from_elements_at_0_K_eV": {"Mg": 0.0}, "in_equilibrium_with": ["elemental Mg"], "adds_to_formation_energy_eV": 0.99}, "unpaired_electrons": {"-1": 1, "-2": 0}}, "structure": {"cell": {"a": 4.284, "b": 16.198, "c": 7.205}, "sites": [["Ca", "4a", 0, 0.0345, 0], ["Ca", "4a", 0, 0.2013, 0.3364], ["Mg", "4a", 0, 0.4022, 0.157], ["As", "4a", 0, 0.1767, 0.7513], ["As", "4a", 0, 0.4383, 0.7918]], "relaxed_in": "r²SCAN+rVV10", "starting_structure": "a calculated one, made by putting other elements into a structure from the Materials Project or the Crystallography Open Database and relaxing it with the learned potential PET-OMat"}, "ground_state": {"method": "r²SCAN+rVV10", "program": "our DFT code", "energy_above_hull_meV_per_atom": 0, "magnetic_order": "none"}, "notes_on_the_results": {"notes": ["Aligned by the mean electrostatic potential, HSE06's valence-band top lies 0.19 eV below r²SCAN+rVV10's, and its conduction-band bottom 0.12 eV above r²SCAN+rVV10's, whose gap is 1.59 eV with the supercell's settings. Unless it is said below, a deep level stays put while those edges move, so its depth changes by that edge's shift.", "The level (0/−1) isn't given: a further hole may well be held like the one before it, but this method can't show how deeply. At the level (−1/−2) the hole is localised on a pair of As that were 4.09 Å apart, though it is at the point of spreading. Its energy is taken from the orbital that it empties, in the distorted cell with that orbital filled, since r²SCAN would spread it out, and moves with the valence-band top from r²SCAN to HSE06. In our tests holes that spread this far over their neighbours came out 0.2 to 0.3 eV too deep in a cell of the usual size. It isn't known whether the defect can turn positive.", "At a charge of −2, its 4 nearest As (at first 2.58 to 2.76 Å away) move about 0.05 Å outwards. At a charge of −1 the defect has the localised hole. It is shared by two As, which close from 4.09 to 3.79 Å and hold 39% and 20% of its orbital.", "At a charge of +2 it or the atoms near it can rearrange, but the best such structure that was found misses being stable by 0.06 eV where it comes nearest: one As atom nearby moves 2.6 Å, into the empty site, and then has 3 As at 2.57 to 3.11 Å and 1 Ca at 3.13 Å.", "The following capture's numbers are only for information, and aren't settled, since the carrier is loosely trapped, and in GaN such a one's emission came out 0.8 eV too low. At a charge of −1 the defect can capture an electron from the conduction-band bottom, which frees 1.35 eV. The atoms then move, by 3.6 amu^½ Å in mass-weighted distance, and give 0.53 eV to phonons, so the emission peaks at 0.82 eV. Of that relaxation, 0.13 eV is the correction for the cell's size, mostly for the ions' polarisation beyond it. The motion and its forces are only those within the cell. By the forces that set off that motion, the phonons' mean energy is 25 meV, and so the Huang–Rhys factor is 22. That makes the band 0.27 eV wide at half its height in the cold, and 0.41 eV at 300 K. The two states' parabolas cross 0.31 eV up, which is the classical barrier to capture without light. Any error in HSE06's gap passes into these energies.", "These further numbers aren't settled. A state at a charge of +3 isn't counted, since this method can't put a further, loosely held hole on the same footing as the trapped first one. If it is counted, then by r²SCAN+rVV10's own states, at +4, +3, +2, +1, 0 and −2, without the trapped one, (+3/−2) lies 0.17 eV above the valence-band top.", "These numbers aren't settled, and are only for information. With the Fermi level at the valence-band top, the formation energy came out at 2.52 eV or less at a charge of 0. A bound isn't a run's energy, but that of the next charge with a weakly bound carrier added.", "With the Fermi level less than 0.34 eV below the conduction-band bottom its energy is below zero, so it would form until it had pushed the Fermi level back."]}, "run_times": {"this_property": ["Our DFT code, r²SCAN single point, 2 runs (10 atoms): 10 s (48 k-points) and 23 s (162 k-points) on 4 vCPUs (AMD EPYC).", "Our DFT code, r²SCAN single point with band energies, 4 runs (10 atoms, 48 k-points): from 9 s (bands at 7 k-points) to 32 s (bands at 67 k-points) on 4 vCPUs (AMD EPYC), summing to 66 s.", "Our DFT code, HSE06 single point with band energies (10 atoms, 48 k-points, bands at 2 k-points): 75 s on 16 vCPUs (AMD EPYC).", "Our DFT code, r²SCAN single point with band energies (10 atoms, 80 k-points, bands at 4 k-points): 14 s on 4 vCPUs (AMD EPYC).", "Our DFT code, r²SCAN DFPT Γ-point phonons, permittivity and Born charges with their ground state (10 atoms, 60 k-points, further k-points of its own for the field's response): 41 s on 16 vCPUs (AMD EPYC).", "pydefect, finite-size charge corrections, 34 runs: 2 to 4 s each on 4 vCPUs, summing to 80 s.", "Its runs, timed or not, include those on the perfect crystal, and any on an element, but not those behind its hull of competing phases."]}}